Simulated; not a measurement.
{"formula": "Ta2PdGa3", "space_group": "P6_3/mmc", "property": "relaxed structure and formation energy", "method": {"name": "r²SCAN", "program": "dft", "known_error": "On alloys and other crystals with few anions or none in our tests, it missed measured formation enthalpies by 0.05 eV per atom and volumes by 1.5% on average. Its competing phases and elements may have used any of our builds. Put on one zero, their energies agreed within 0.13 meV per atom in nine of ten, but about one magnetic run in fifty ended in another state."}, "notes": ["A learned potential took the relaxation's first steps, and DFT finished it. No distortion of lower symmetry was looked for, except any that an order of spins or orbitals brings, so the crystal may be unstable against one.", "The values with spin–orbit coupling rest on a further run, with no atom moved. All the others leave it out.", "The hull is built from a list of measured and predicted phases of these elements, in the same method. Most of those were relaxed by a learned potential and then loosely by DFT, which in a few left the potential's cell as it was.", "In our tests the cohesive energies of 22 transition metals missed by 0.4 eV per atom on average, and a compound carries its elements' errors in proportion.", "The states at the Fermi level are averaged over about 0.1 eV.", "The formation energy is relative to bcc Ta, fcc Pd (ferromagnetic in r²SCAN, unlike the real metal; the moments lower that metal by about 10 meV per Pd atom) and α-Ga.", "Our list of phases has no other structure of this formula, so none was compared."], "values": {"formation_energy_eV_per_atom": -0.392, "energy_above_hull_meV_per_atom": 42, "cohesive_energy_eV_per_atom": 5.15, "band_gap_eV": 0.0, "states_at_fermi_level_per_eV_per_atom": 0.32, "unenhanced_sommerfeld_coefficient_mJ_per_K2_per_mol_of_atoms": 0.76, "density_g_per_cm3": 12.3, "volume_Å3_per_atom": 15.25, "magnetic_order": "none", "formation_energy_with_spin_orbit_eV_per_atom": -0.391, "band_gap_with_spin_orbit_eV": 0.0, "states_at_fermi_level_with_spin_orbit_per_eV_per_atom": 0.34, "dimensions_of_bonding": 3, "is_polar": false, "nearest_neighbours_Å": {"Ga–Ga": 2.48, "Pd–Ga": 2.52, "Ta–Ta": 2.87}, "neighbours": {"Ta": "4 Ta (1 at 2.87 and 3 at 3.18 Å), 9 Ga at 2.94 Å and 3 Pd at 3.02 Å", "Pd": "6 Ga at 2.52 Å and 6 Ta at 3.02 Å [icosahedron]", "Ga": "4 Ga (2 at 2.48 and 2 at 2.66 Å), 2 Pd at 2.52 Å and 6 Ta at 2.94 Å [icosahedron]"}, "shortest_distances_of_other_pairs_Å": {"Pd–Pd": 4.0}, "lowest_mixture_of_other_formulas": [{"formula": "Ta3Ga2", "space_group": "P4/mbm", "share_of_atoms": 0.46, "formation_energy_eV_per_atom": -0.364, "structure_is_from": "the Materials Project"}, {"formula": "PdGa", "space_group": "P2_13", "share_of_atoms": 0.333, "formation_energy_eV_per_atom": -0.656, "structure_is_from": "the Materials Project"}, {"formula": "Ta5Ga13", "space_group": "Cmmm", "share_of_atoms": 0.207, "formation_energy_eV_per_atom": -0.232, "structure_is_by_analogy": true}], "energy_above_that_mixture_meV_per_atom": 42}, "structure": {"cell": {"a": 5.141, "c": 7.993}, "sites": [["Ta", "4f", "1/3", "2/3", 0.0706], ["Pd", "2a", 0, 0, 0], ["Ga", "6h", 0.8274, 0.6548, 0.25]], "relaxed_in": "r²SCAN", "before_relaxation": {"source": "a calculated one from the Alexandria database", "space_group": "P6_3/mmc", "cell": {"a": 5.193, "c": 8.042}, "sites": [["Ta", "4f", "1/3", "2/3", 0.0724], ["Pd", "2a", 0, 0, 0], ["Ga", "6h", 0.8273, 0.6546, 0.25]]}}, "notes_on_the_results": {"notes": ["No lower state came from starting with parallel spins."]}, "run_times": {"relaxation_and_ground_state": ["The learned potential PET-MAD, first guess at the structure, which DFT may not use (12 atoms): 10 s on 4 vCPUs (Intel Xeon).", "r²SCAN single point, 5 runs (12 atoms): from 8 s (245 k-points, light settings) to 21 s (700 k-points) on 4 vCPUs (Intel Xeon), summing to 69 s.", "r²SCAN relaxation (12 atoms, 245 k-points, 5 steps): 8 s on 16 vCPUs (AMD EPYC).", "r²SCAN single point with band energies (12 atoms, 320 k-points, bands at 129 k-points): 8 s on 16 vCPUs (AMD EPYC).", "r²SCAN single point with density of states (12 atoms, 144 k-points, 1,152-point k-mesh for the density of states): 24 s on 4 vCPUs (Intel Xeon).", "r²SCAN+SOC single point with density of states (12 atoms, 144 k-points, 1,152-point k-mesh for the density of states): 19 s on 16 vCPUs (Intel Xeon).", "Together these used 16 vCPU-minutes."]}}